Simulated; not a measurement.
{"formula": "ScWN3", "space_group": "P2_1/m", "property": "point defect", "of": {"defect": "N on W's site"}, "method": {"name": "HSE06 supercell at one k-point, with the atoms held where r²SCAN left them after a search in PBEsol, and corrected for its size", "program": "VASP 6.6.1, with our DFT code for the band gap and the permittivities, and pydefect 0.10.1 for the correction"}, "notes": ["Charges from +3 to −1 were calculated, in a supercell of 80 atoms whose images lie 10.6 Å apart. There, at one mean-value k-point, away from Γ, VASP relaxed 17 defect structures with PBEsol, and then, with r²SCAN, the best at each charge that the defect held. A relaxation stops, often at its first step in the second functional, once it is predicted to gain under 4 meV more in the first or 8 meV in the second, and that gain is counted. One that runs out of steps may have up to 50 meV left. The size correction (after Kumagai and Oba) uses a static permittivity of 14 to 24 by axis.", "VASP then ran HSE06 on six of the defect's structures and on the perfect cell, with the atoms held. Those are the states that were stable in r²SCAN or might become so, and the hybrid hasn't tested any other charge. The valence-band top is the perfect cell's highest level, moved by r²SCAN's step from its k-point to the true top, and the gap of 2.6 eV is HSE06's by our DFT code. These values leave out spin–orbit coupling, which hardly changes the ground state's gap.", "This N has no valence electron left to give once the defect's charge is −1, so at +3 the further holes are on the host's atoms. Only the nearest neighbours are listed, so longer bonds may be left out.", "The remaining notes are on the crystal's structure and ground state.", "The gap in r²SCAN is typically 20 to 30% too narrow, by our tests."], "caution": "Some of these results are doubtful; see the notes after them.", "structure": {"cell": {"a": 5.319, "b": 3.466, "c": 7.907, "beta": 107.91}, "sites": [["Sc", "2e", 0.0291, 0.25, 0.3276], ["W", "2e", 0.4823, 0.25, 0.8165], ["N", "2e", 0.2062, 0.25, 0.606], ["N", "2e", 0.6291, 0.25, 0.1129], ["N", "2e", 0.783, 0.25, 0.759]], "relaxed_in": "r²SCAN", "starting_structure": "a calculated one from the Open Quantum Materials Database"}, "values": {"host_band_gap_eV": 2.58, "stable_charges": null, "transition_levels": [{"charges": "+3/-1", "above_valence_band_eV": null, "below_conduction_band_eV": null}]}, "ground_state": {"method": "r²SCAN", "program": "our DFT code", "energy_above_hull_meV_per_atom": 4, "magnetic_order": "none"}, "notes_on_the_results": {"notes": ["The study in r²SCAN has these doubts. The closed shell at a charge of +1 came out unstable beside a stable open one, from whose structure it wasn't started. So a lower form or spin of it may have been missed, and its energy and levels aren't settled. The hybrid ran only on its structures, so a level beside a charge of +1 isn't settled here either.", "As the Fermi level rises through the gap, the defect's charge seems to go from +3 to −1. (+3/−1) isn't settled, and came out 0.89 eV above the valence-band top and 1.69 eV below the conduction-band bottom. It takes more than one electron at once (negative U), and there the charge +2 lies 0.36 eV higher, +1 lies 1.06 eV higher and 0 lies 0.12 eV higher.", "Counting from the valence-band top, the study from r²SCAN's energies, in the same gap, has (+3/0) at 0.77 eV; (0/−1) at 0.86 eV. Not all of that study's levels are settled.", "At a charge of −1, it has 2 N at 1.18 Å, where W had 4 N at 1.79 to 1.97 Å (of which 2 N are now 2.92 Å away), and lies 1.2 Å off the site. At a charge of +3, it has 3 N at 1.42 to 1.54 Å, where W had 4 N at 1.79 to 1.97 Å (of which 2 N are now 2.41 to 2.79 Å away), and lies 0.7 Å off the site, and 2 N atoms have moved 1.1 to 1.3 Å off their sites, and two N have formed a bond of 1.12 Å.", "At a charge of +2, HSE06 leaves a force of 1.6 eV/Å, net of any in the perfect cell, on an atom of a localised state that misses being stable by 0.36 eV, so that state might gain up to some tenths of an eV by relaxing.", "HSE06 often makes so wide a gap too narrow, by a few tenths of an eV or, in the widest, by over 2 eV, so levels may lie further from one edge or both than is given, and one just inside the true gap may be missed."], "on_the_method": {"known_error": "This sort of defect wasn't checked systematically, but donors' levels deeper than 0.1 eV were 0.3 eV from measured ones on average, and anion vacancies' 0.5 eV."}}, "run_times": {"this_property": ["Our DFT code, r²SCAN single point (10 atoms, 72 k-points): 7 s on 4 vCPUs (AMD EPYC).", "Our DFT code, HSE06 single point with band energies (10 atoms, 72 k-points, bands at 4 k-points): 72 s on 16 vCPUs (AMD EPYC).", "Our DFT code, r²SCAN single point with band energies (10 atoms, 150 k-points, bands at 4 k-points): 8 s on 4 vCPUs (AMD EPYC).", "Our DFT code, r²SCAN DFPT Γ-point phonons, permittivity and Born charges with their ground state (10 atoms, 120 k-points, further k-points of its own for the field's response): 31 s on 16 vCPUs (AMD EPYC).", "pydefect, finite-size charge corrections, 28 runs: 2 to 5 s each on 4 vCPUs, summing to 81 s.", "Its runs, timed or not, include those on the perfect crystal, and the semilocal search for the defect's structures."]}}